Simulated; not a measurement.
{"formula": "ZrSi", "space_group": "Cmcm", "property": "optical response and colour of a metal", "method": {"name": "r²SCAN", "program": "dft", "known_error": "In our tests on 21 metals, its reflectance near 633 nm missed the measured one by 4 percentage points in the median, but by 19 to 28 in copper, TiN and AuAl₂, and in an earlier test by 38 in VN."}, "notes": ["The spectrum is that of independent particles, without local fields or spin–orbit coupling. The free electrons' damping isn't calculated, but taken as 0.1 eV. The transitions between bands are smeared by 0.1 eV, and their lifetimes, which would smooth peaks and dips, are left out.", "A reflectance is a flat surface's at normal incidence, and the colour is that of its mirror reflection in daylight. They and ε are means over polarisations. The film is free-standing and has that mean ε, and the sunlight is AM1.5G. The sphere is far smaller than the wavelength, and a value for a range is a mean over photon energy.", "The lowest plasmon is taken as the first energy at which ε₁ rises through zero with an ε₂ under 2, or under 5 if that zero is sharp. The strongest peak of energy loss can lie far higher. Over 8 eV ε₁ often grazes zero, so the plasmon can be many eV wide, and another zero could have counted. Its energy hasn't been tested against measurement."], "structure": {"cell": {"a": 3.768, "b": 9.945, "c": 3.761}, "sites": [["Zr", "4c", 0, 0.1451, 0.25], ["Si", "4c", 0, 0.4221, 0.25]], "relaxed_in": "r²SCAN", "starting_structure": "a measured one from the Crystallography Open Database"}, "values": {"unscreened_plasma_energy_of_free_electrons_eV": 3.67, "least_unscreened_plasma_energy_over_polarisations_eV": 3.4, "polarisation_of_plasmon_and_onset": "along c", "lowest_plasmon_eV": 18.22, "interband_onset_eV": null, "reflectance_percent": {"450 nm": 45, "550 nm": 46, "633 nm": 50, "650 nm": 51}, "permittivity_at_633_nm": {"ε1": 1.3, "ε2": 17}, "interband_ε2": {"0.5 eV": 52, "0.75 eV": 45, "1 eV": 38, "1.25 eV": 28, "1.5 eV": 23, "2 eV": 17, "3 eV": 16, "5 eV": 11}, "colour_CIELAB": {"L*": 74, "a*": 2, "b*": 2, "C*": 2}, "sunlight_absorbed_by_an_opaque_piece_percent": 46, "daylight_through_a_10_nm_film_percent": 28, "width_of_hyperbolic_range_eV": 0.0, "absorption_of_a_small_sphere_in_water_um2_per_um3": {"400 to 700 nm": 14, "700 to 1350 nm": 5.5}, "mean_interband_ε2_from_800_to_2500_nm": 36}, "ground_state": {"method": "r²SCAN", "program": "dft", "energy_above_hull_meV_per_atom": 0, "magnetic_order": "none"}, "notes_on_the_results": {"notes": ["The free electrons' plasma energy is 3.67 eV (3.4 along a, 3.6 along b and 4.0 along c). The plasmon is given for light polarised along c, where the crystal conducts best. That polarisation's ε₁ first rises through zero at 1.67 eV, but with an ε₂ of 20 that is too damped to count as a plasmon. The lowest zero that is sharp, or has little loss, is the plasmon at 18.22 eV.", "Up to 8 eV, the mean ε₂ of the transitions between bands has a local peak of 12 at 6.0 eV. For light polarised along c, the ε₂ of the transitions between bands is already over 1 at 0.3 eV, the lowest energy that is looked at, so no onset is given. A clear window, in which it stays under 1 just above the plasmon, is looked for only where the plasmon lies under 5 eV.", "At 633 nm, depending on the polarisation, it reflects 48% along a, 53% along b and 48% along c, a contrast of 5 points.", "The absorption of a small sphere of it in water has no strong, clear peak between 0.5 and 5 eV, but rises to 44 μm² per μm³ by 5 eV. The sphere's plasmon needs ε₁ near −3.5 and a small ε₂.", "From 0.46 eV to 1.80 eV, ε₁ is negative for one polarisation and positive for another, and that is the widest of several such stretches. But to count as hyperbolic it has to be larger in size than ε₂ in both, and no such range is 0.05 eV wide. Within that stretch it comes nearest at 0.80 eV, where ε is −0.27 + 53i along a, 11 + 40i along b and −15 + 44i along c."]}, "run_times": {"this_property": ["r²SCAN single point with independent-particle optics (4 atoms, 864 k-points, 32 empty bands): 7.8 min on 4 vCPUs (Intel Xeon)."]}}